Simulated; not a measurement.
{"formula": "Hf2NbNi", "space_group": "P4/mmm", "property": "optical response and colour of a metal", "method": {"name": "r²SCAN", "program": "dft", "known_error": "In our tests on 21 metals, its reflectance near 633 nm missed the measured one by 4 percentage points in the median, but by 19 to 28 in copper, TiN and AuAl₂, and in an earlier test by 38 in VN."}, "notes": ["The spectrum is that of independent particles, without local fields or spin–orbit coupling. The free electrons' damping isn't calculated, but taken as 0.1 eV. The transitions between bands are smeared by 0.1 eV, and their lifetimes, which would smooth peaks and dips, are left out.", "A reflectance is a flat surface's at normal incidence, and the colour is that of its mirror reflection in daylight. They and ε are means over polarisations. The film is free-standing and has that mean ε, and the sunlight is AM1.5G. The sphere is far smaller than the wavelength, and a value for a range is a mean over photon energy.", "The lowest plasmon is taken as the first energy at which ε₁ rises through zero with an ε₂ under 2, or under 5 if that zero is sharp. The strongest peak of energy loss can lie far higher. Over 8 eV ε₁ often grazes zero, so the plasmon can be many eV wide, and another zero could have counted. Its energy hasn't been tested against measurement."], "values": {"unscreened_plasma_energy_of_free_electrons_eV": 4.7, "least_unscreened_plasma_energy_over_polarisations_eV": 3.37, "polarisation_of_plasmon_and_onset": "across c", "lowest_plasmon_eV": 18.63, "interband_onset_eV": null, "reflectance_percent": {"450 nm": 50, "550 nm": 62, "633 nm": 68, "650 nm": 69}, "permittivity_at_633_nm": {"ε1": -13, "ε2": 20}, "interband_ε2": {"0.5 eV": 80, "0.75 eV": 84, "1 eV": 57, "1.25 eV": 39, "1.5 eV": 40, "2 eV": 19, "3 eV": 15, "5 eV": 12}, "plasmonic_quality_−ε1/ε2_at_633_nm": 0.63, "colour_CIELAB": {"L*": 83, "a*": 1, "b*": 11, "C*": 11}, "sunlight_absorbed_by_an_opaque_piece_percent": 33, "daylight_through_a_10_nm_film_percent": 26, "width_of_hyperbolic_range_eV": 0.0, "absorption_of_a_small_sphere_in_water_um2_per_um3": {"400 to 700 nm": 17, "700 to 1350 nm": 3.4}, "mean_interband_ε2_from_800_to_2500_nm": 60}, "structure": {"cell": {"a": 3.16, "c": 7.182}, "sites": [["Hf", "2g", 0, 0, 0.2754], ["Nb", "1c", 0.5, 0.5, 0], ["Ni", "1d", 0.5, 0.5, 0.5]], "relaxed_in": "r²SCAN", "starting_structure": "a calculated one from the Alexandria database"}, "ground_state": {"method": "r²SCAN", "program": "dft", "energy_above_hull_meV_per_atom": 97, "magnetic_order": "none"}, "notes_on_the_results": {"notes": ["The free electrons' plasma energy is 4.70 eV (5.2 across c and 3.4 along c). The plasmon is given for light polarised across c, where the crystal conducts best. That polarisation's ε₁ first rises through zero at 3.45 eV, but with an ε₂ of 9.8 that is too damped to count as a plasmon. The lowest zero that is sharp, or has little loss, is the plasmon at 18.63 eV.", "For light polarised across c, the ε₂ of the transitions between bands is already over 1 at 0.3 eV, the lowest energy that is looked at, so no onset is given. A clear window, in which it stays under 1 just above the plasmon, is looked for only where the plasmon lies under 5 eV.", "At 633 nm, by axis, ε is −17 + 20i across c and −4.6 + 21i along c. Depending on the polarisation, it reflects 72% across c and 59% along c, a contrast of 14 points by the unrounded values.", "The absorption of a small sphere of it in water has no strong, clear peak between 0.5 and 5 eV, but rises to 45 μm² per μm³ by 5 eV. The sphere's plasmon needs ε₁ near −3.5 and a small ε₂.", "From 2.18 eV to 2.90 eV, ε₁ is negative for one polarisation and positive for another, and that is the widest of several such stretches. But to count as hyperbolic it has to be larger in size than ε₂ in both, and no such range is 0.05 eV wide. Within that stretch it comes nearest at 2.56 eV, where ε is −5.6 + 10i across c and 2.4 + 19i along c."]}, "run_times": {"this_property": ["r²SCAN single point with independent-particle optics (4 atoms, 784 k-points, 196-point k-mesh for the optics, 85 bands, k·p interpolation between the k-points): 37 s on 4 vCPUs (AMD EPYC)."]}}